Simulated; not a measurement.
{"formula": "NaLiPaCl6", "space_group": "P-31c", "property": "Bader charges", "method": {"name": "r²SCAN+rVV10, with Bader's analysis of the density", "program": "our DFT code", "known_error": "In our tests on over 100 crystals, our DFT code's and VASP's mean charges of an element differed by 0.01 e in the median, and by about 0.3 e at most, in perchlorates, where our DFT code's match a calculation with all the electrons."}, "notes": ["A Bader charge is not an oxidation state: in a salt it's usually smaller, and in an alloy it also counts how the atoms share the space.", "Our own script averages the atoms' charges, and gives any maximum of the density on a bond between two like atoms of a non-metal or metalloid to those atoms.", "The values leave out spin–orbit coupling.", "The remaining notes are on the crystal's structure and ground state.", "Few compounds of Pa have been made, so a missing competing phase is likelier than usual.", "A partly filled 5f shell has several states in r²SCAN, and a calculation can end in one that is up to 0.1 eV per atom above the lowest, with another gap and another ranking of the magnetic orders.", "r²SCAN puts the filled 5f levels of protactinium too high and the empty ones too low, so the real gap may be much wider than r²SCAN's, as it was by 1.5 to 2 eV in our tests of three dioxides.", "With spin–orbit coupling a gap in r²SCAN+rVV10 is usually too narrow, so it needn't be nearer the real one than the gap without.", "r²SCAN+rVV10 can choose the wrong magnetic order, or give one to a crystal that really has none."], "caution": "The crystal's structure or ground state is in some doubt; see the notes after the results.", "values": {"mean_charges_e": {"Na": 0.89, "Li": 0.91, "Pa": 2.51, "Cl": -0.72}, "mean_basin_volumes_Å3": {"Na": 9.4, "Li": 3.7, "Pa": 19.5, "Cl": 32.9}}, "structure": {"cell": {"a": 6.614, "c": 12.173}, "sites": [["Na", "2b", 0, 0, 0], ["Li", "2c", "1/3", "2/3", 0.25], ["Pa", "2d", "2/3", "1/3", 0.25], ["Cl", "12i", 0.0098, 0.3543, 0.1289]], "relaxed_in": "r²SCAN+rVV10", "starting_structure": "a calculated one from the Alexandria database"}, "ground_state": {"method": "r²SCAN+rVV10", "program": "our DFT code", "energy_above_hull_meV_per_atom": 0, "magnetic_order": "ferromagnetic", "kind_of_order_is_decided_in_this_method": false}, "notes_on_the_results": {"notes": ["The remaining notes are on the crystal's structure and ground state.", "The ground state's moments on protactinium are the spins alone, without the orbital moments that spin–orbit coupling brings. The real moments on protactinium, and their order, may be quite different, or they may vanish.", "The magnetic order is undecided, since the lowest states are too close to rank with confidence."]}, "run_times": {"this_property": ["Our DFT code, r²SCAN+rVV10 single point with Bader charges (18 atoms, 108 k-points, spin-polarised): 41 s on 16 vCPUs (Intel Xeon)."]}}